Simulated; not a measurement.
{"formula": "K3AgO2", "space_group": "Pnnm", "property": "band gap", "method": {"name": "HSE06, without phonons or spin–orbit coupling, but for the values that name the coupling", "program": "dft", "known_error": "In our tests on 80 compounds of Cu or Ag, HSE06 missed the measured gap by 0.35 eV on average, and was usually too narrow."}, "notes": ["Coordinates of k are in the reciprocal axes of the conventional cell."], "values": {"band_gap_eV": 3.06, "gap_type": "indirect", "valence_top_at": "zone-boundary point k = (0.5, 0, 0.5)", "conduction_bottom_at": "Γ", "least_direct_gap_eV": 3.14, "least_direct_gap_at": "Γ", "band_gap_with_spin_orbit_eV": 3.05}, "structure": {"cell": {"a": 5.812, "b": 11.007, "c": 4.161}, "sites": [["K", "2a", 0, 0, 0], ["K", "4g", 0.3765, 0.2439, 0], ["Ag", "2c", 0, 0.5, 0], ["O", "4g", 0.2603, 0.6218, 0]], "relaxed_in": "r²SCAN", "starting_structure": "a calculated one from the Alexandria database"}, "ground_state": {"method": "r²SCAN", "program": "dft", "energy_above_hull_meV_per_atom": 15, "band_gap_eV": 2.12, "magnetic_order": "none"}, "notes_on_the_results": {"notes": ["The gap with spin–orbit coupling is HSE06's, less the 0.01 eV that the coupling takes from the gap in r²SCAN on this structure.", "The remaining notes are on the crystal's structure and ground state.", "The crystal lies 15 meV per atom above another structure of this formula, one from the Materials Project in space group P2_12_12_1."]}, "run_times": {"this_property": ["HSE06 single point with band energies (12 atoms, 32 k-points, bands at 6 k-points): 32 s on 16 vCPUs (Intel Xeon).", "r²SCAN+SOC single point with band energies (12 atoms, 32 k-points, with a search for the band edges over many further k-points): 20 s on 16 vCPUs (Intel Xeon).", "Together these used 14 vCPU-minutes.", "Of these, the runs added for a study of the band edges with spin–orbit coupling (methods run: r²SCAN+SOC) used 5.3 vCPU-minutes.", "A calculation may also rest on runs that weren't added for it."]}}